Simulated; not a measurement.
{"series": "Crystals in Fm-3m with 1 Li, 1 Sn and 2 X in the primitive cell: Hall coefficients", "what_changes": "the element X, and at times its site or the structure's type", "about": "These values are gathered from the members' own records, and the series may have further members that aren't given here. A pair of members is compared in the methods that have both. The methods disagree on it if two put it in opposite orders, each by more than any stated margin, and it's otherwise too close to tell if one is within that margin. Signs are counted likewise. A percentage is null where the mean size is within the margin. Agreement between methods doesn't show that they're right.", "quantities": [{"quantity": "the mean weak-field Hall coefficient at 295 K, for equal mean free paths, in 1e-10 m³/C", "methods_and_checks": ["Plane-wave PAW DFT, on perfect crystals at zero pressure, some of which may really be disordered, or stable only at another pressure or temperature. The main method is r²SCAN. Every method takes the main one's 0 K lattice. The transport is semiclassical, and the scattering isn't calculated: all states are assumed to have equal paths. The mean is a third of the Hall tensor's trace, and is negative for electrons. Our Hall coefficients missed their lab check, which was fixed beforehand for equal paths. In 15 nonmagnetic compounds at room temperature, two of them silicides and none an aluminide, the main method's differed from the measured ones by a median 59%, with one sign wrong, and 5 of 14 elements' signs were wrong too. For equal times the compounds' differed by 57%, with no sign wrong. With the phonons' own scattering they differed by 39%, with no sign wrong, in the 14 that gave a value. Most of the measurements are of films or were read off figures, and three doubtful ones were left out. Other studies of three of our worst misses, which we looked for only afterwards, differ from those used by up to tenfold and lie nearer to ours, so these figures may overstate our errors up to twofold."], "members": [{"member": "LiNi2Sn (Fm-3m)", "note": "In HSE06 the program warned of a possible lower state, with a gap or unpaired spins, though true metals can get that warning too. None was searched for. Its lattice has imaginary harmonic phonons at 295 K in r²SCAN, PBEsol and RPBE, of up to 1.9i meV. Whether the real crystal keeps this structure wasn't calculated. In r²SCAN its bands' parts of the mean Hall coefficient for equal paths nearly cancel, so unequal scattering could change even its sign.", "r²SCAN": 0.1, "PBEsol": 0.093, "LAK": 0.117, "HSE06": 0.095, "r²SCAN with spin–orbit coupling": 0.092}, {"member": "LiPd2Sn (Fm-3m)", "note": "Its lattice has imaginary harmonic phonons at 295 K in PBEsol, of up to 0.58i meV. Whether the real crystal keeps this structure wasn't calculated. In PBEsol the program warned that its phonons hadn't converged with their meshes. In r²SCAN its bands' parts of the mean Hall coefficient for equal paths nearly cancel, so unequal scattering could change even its sign.", "r²SCAN": 0.056, "PBEsol": 0.051, "LAK": 0.075, "HSE06": 0.061, "r²SCAN with spin–orbit coupling": 0.055}], "agreement": {"margin": 0.05, "all methods": {"on_each_member's_sign": {"agree": 2, "disagree": 0}, "on_each_pair's_order": {"agree": 0, "disagree": 0, "too_close_to_tell": 1}}, "PBEsol against r²SCAN": {"on_each_member's_sign": {"agree": 2, "disagree": 0}, "on_each_pair's_order": {"agree": 0, "disagree": 0, "too_close_to_tell": 1}, "mean_difference": -0.006, "mean_absolute_difference_as_percent_of_the_mean_size": 7.7, "mean_absolute_difference_in_changes_between_members_as_percent_of_their_mean_size": null}, "LAK against r²SCAN": {"on_each_member's_sign": {"agree": 2, "disagree": 0}, "on_each_pair's_order": {"agree": 0, "disagree": 0, "too_close_to_tell": 1}, "mean_difference": 0.018, "mean_absolute_difference_as_percent_of_the_mean_size": 23.1, "mean_absolute_difference_in_changes_between_members_as_percent_of_their_mean_size": null}, "HSE06 against r²SCAN": {"on_each_member's_sign": {"agree": 2, "disagree": 0}, "on_each_pair's_order": {"agree": 0, "disagree": 0, "too_close_to_tell": 1}, "mean_difference": 0.0, "mean_absolute_difference_as_percent_of_the_mean_size": 6.4, "mean_absolute_difference_in_changes_between_members_as_percent_of_their_mean_size": null}, "r²SCAN with spin–orbit coupling against r²SCAN": {"on_each_member's_sign": {"agree": 2, "disagree": 0}, "on_each_pair's_order": {"agree": 0, "disagree": 0, "too_close_to_tell": 1}, "mean_difference": -0.0045, "mean_absolute_difference_as_percent_of_the_mean_size": 5.8, "mean_absolute_difference_in_changes_between_members_as_percent_of_their_mean_size": null}}}, {"quantity": "the mean weak-field Hall coefficient at 295 K, for equal relaxation times, in 1e-10 m³/C", "methods_and_checks": ["Plane-wave PAW DFT, on perfect crystals at zero pressure, some of which may really be disordered, or stable only at another pressure or temperature. The main method is r²SCAN. Every method takes the main one's 0 K lattice. The transport is semiclassical, and the scattering isn't calculated: all states are assumed to have equal times. The mean is a third of the Hall tensor's trace, and is negative for electrons. Our Hall coefficients missed their lab check, which was fixed beforehand for equal paths. In 15 nonmagnetic compounds at room temperature, two of them silicides and none an aluminide, the main method's differed from the measured ones by a median 59%, with one sign wrong, and 5 of 14 elements' signs were wrong too. For equal times the compounds' differed by 57%, with no sign wrong. With the phonons' own scattering they differed by 39%, with no sign wrong, in the 14 that gave a value. Most of the measurements are of films or were read off figures, and three doubtful ones were left out. Other studies of three of our worst misses, which we looked for only afterwards, differ from those used by up to tenfold and lie nearer to ours, so these figures may overstate our errors up to twofold."], "members": [{"member": "LiNi2Sn (Fm-3m)", "note": "In HSE06 the program warned of a possible lower state, with a gap or unpaired spins, though true metals can get that warning too. None was searched for. Its lattice has imaginary harmonic phonons at 295 K in r²SCAN, PBEsol and RPBE, of up to 1.9i meV. Whether the real crystal keeps this structure wasn't calculated. In r²SCAN its bands' parts of the mean Hall coefficient for equal paths nearly cancel, so unequal scattering could change even its sign.", "r²SCAN": 0.385, "PBEsol": 0.332, "LAK": 0.494, "HSE06": 0.307, "r²SCAN with spin–orbit coupling": 0.299}, {"member": "LiPd2Sn (Fm-3m)", "note": "Its lattice has imaginary harmonic phonons at 295 K in PBEsol, of up to 0.58i meV. Whether the real crystal keeps this structure wasn't calculated. In PBEsol the program warned that its phonons hadn't converged with their meshes. In r²SCAN its bands' parts of the mean Hall coefficient for equal paths nearly cancel, so unequal scattering could change even its sign.", "r²SCAN": 0.232, "PBEsol": 0.248, "LAK": 0.261, "HSE06": 0.22, "r²SCAN with spin–orbit coupling": 0.24}], "agreement": {"margin": 0.05, "all methods": {"on_each_member's_sign": {"agree": 2, "disagree": 0}, "on_each_pair's_order": {"agree": 1, "disagree": 0}}, "PBEsol against r²SCAN": {"on_each_member's_sign": {"agree": 2, "disagree": 0}, "on_each_pair's_order": {"agree": 1, "disagree": 0}, "mean_difference": -0.0185, "mean_absolute_difference_as_percent_of_the_mean_size": 11.2, "mean_absolute_difference_in_changes_between_members_as_percent_of_their_mean_size": 45.1}, "LAK against r²SCAN": {"on_each_member's_sign": {"agree": 2, "disagree": 0}, "on_each_pair's_order": {"agree": 1, "disagree": 0}, "mean_difference": 0.069, "mean_absolute_difference_as_percent_of_the_mean_size": 22.4, "mean_absolute_difference_in_changes_between_members_as_percent_of_their_mean_size": 52.3}, "HSE06 against r²SCAN": {"on_each_member's_sign": {"agree": 2, "disagree": 0}, "on_each_pair's_order": {"agree": 1, "disagree": 0}, "mean_difference": -0.045, "mean_absolute_difference_as_percent_of_the_mean_size": 14.6, "mean_absolute_difference_in_changes_between_members_as_percent_of_their_mean_size": 43.1}, "r²SCAN with spin–orbit coupling against r²SCAN": {"on_each_member's_sign": {"agree": 2, "disagree": 0}, "on_each_pair's_order": {"agree": 1, "disagree": 0}, "mean_difference": -0.039, "mean_absolute_difference_as_percent_of_the_mean_size": 15.2, "mean_absolute_difference_in_changes_between_members_as_percent_of_their_mean_size": 61.4}}}, {"quantity": "the transverse magnetoresistance at 295 K, in 10 T and for a path of 10 nm, in %", "methods_and_checks": ["Plane-wave PAW DFT, on perfect crystals at zero pressure, some of which may really be disordered, or stable only at another pressure or temperature. The main method is r²SCAN. Every method takes the main one's 0 K lattice. The transport is semiclassical, and the scattering isn't calculated: all states are assumed to have equal paths. It's a mean over three axes at right angles, and has no lab check."], "members": [{"member": "LiNi2Sn (Fm-3m)", "note": "In HSE06 the program warned of a possible lower state, with a gap or unpaired spins, though true metals can get that warning too. None was searched for. Its lattice has imaginary harmonic phonons at 295 K in r²SCAN, PBEsol and RPBE, of up to 1.9i meV. Whether the real crystal keeps this structure wasn't calculated.", "r²SCAN": 0.95, "PBEsol": 1.0, "LAK": 0.86, "HSE06": 0.84, "r²SCAN with spin–orbit coupling": 0.8}, {"member": "LiPd2Sn (Fm-3m)", "note": "Its lattice has imaginary harmonic phonons at 295 K in PBEsol, of up to 0.58i meV. Whether the real crystal keeps this structure wasn't calculated. In PBEsol the program warned that its phonons hadn't converged with their meshes.", "r²SCAN": 0.79, "PBEsol": 0.77, "LAK": 0.76, "HSE06": 0.73, "r²SCAN with spin–orbit coupling": 0.75}], "agreement": {"margin": 0.01, "all methods": {"on_each_member's_sign": {"agree": 2, "disagree": 0}, "on_each_pair's_order": {"agree": 1, "disagree": 0}}, "PBEsol against r²SCAN": {"on_each_member's_sign": {"agree": 2, "disagree": 0}, "on_each_pair's_order": {"agree": 1, "disagree": 0}, "mean_difference": 0.015, "mean_absolute_difference_as_percent_of_the_mean_size": 4.0, "mean_absolute_difference_in_changes_between_members_as_percent_of_their_mean_size": 43.8}, "LAK against r²SCAN": {"on_each_member's_sign": {"agree": 2, "disagree": 0}, "on_each_pair's_order": {"agree": 1, "disagree": 0}, "mean_difference": -0.06, "mean_absolute_difference_as_percent_of_the_mean_size": 6.9, "mean_absolute_difference_in_changes_between_members_as_percent_of_their_mean_size": 37.5}, "HSE06 against r²SCAN": {"on_each_member's_sign": {"agree": 2, "disagree": 0}, "on_each_pair's_order": {"agree": 1, "disagree": 0}, "mean_difference": -0.085, "mean_absolute_difference_as_percent_of_the_mean_size": 9.8, "mean_absolute_difference_in_changes_between_members_as_percent_of_their_mean_size": 31.2}, "r²SCAN with spin–orbit coupling against r²SCAN": {"on_each_member's_sign": {"agree": 2, "disagree": 0}, "on_each_pair's_order": {"agree": 1, "disagree": 0}, "mean_difference": -0.095, "mean_absolute_difference_as_percent_of_the_mean_size": 10.9, "mean_absolute_difference_in_changes_between_members_as_percent_of_their_mean_size": 68.7}}}]}